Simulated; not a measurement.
{"formula": "V2RuRh", "space_group": "C2/m", "property": "Mössbauer parameters", "of": {"nucleus": "99Ru"}, "method": {"name": "r²SCAN", "program": "dft", "known_error": "In our tests its isomer shifts missed 11 measured ones by 0.06 mm/s on average, of a range of 1.9."}, "notes": ["The parameters are for atoms at rest. Velocities are for the γ ray of 89.4 keV. The coupling is eQVzz, for the excited level's tabulated quadrupole moment Q of +231 mb (Stone, IAEA, INDC(NDS)-0833, 2021).", "The hyperfine field rests on the calculated magnetic order, leaves out its orbital and dipolar parts, which can be as large, and isn't given as a value. In our tests on two oxides, with parallel spins, it was 0.9 and 2.9 times the measured one.", "The isomer shift is against Ru metal, from the density at the nucleus by a straight line that is fitted to the measured shifts of 11 sites. Four of those are complex ions, which we calculated in salts of our own choice. We haven't compared this nucleus's calculated couplings with measured ones.", "The gradients are those of the magnetic state, whose order, uneven filling of the orbitals or slight distortion can give a site a gradient or an asymmetry that the structure's symmetry forbids.", "The remaining notes are on the crystal's structure and ground state.", "r²SCAN can give a metal moments that are too large, or that the real one lacks, and can choose the wrong order."], "structure": {"cell": {"a": 8.77, "b": 5.661, "c": 4.376, "beta": 97.27}, "sites": [["V", "8j", 0.1073, 0.246, 0.2152], ["Ru", "4i", 0.1407, 0, 0.7224], ["Rh", "4i", 0.3598, 0, 0.2842]], "relaxed_in": "r²SCAN", "starting_structure": "a calculated one from the Alexandria database"}, "values": {"sites": {"Ru": {"isomer_shift_mm_per_s": 0.08, "quadrupole_coupling_mm_per_s": -0.13, "Vzz_1e21_V_per_m2": -1.71, "asymmetry": 0.17, "Vzz_axis": "towards a neighbouring Rh", "contact_hyperfine_field_T": null}}}, "ground_state": {"method": "r²SCAN", "program": "dft", "energy_above_hull_meV_per_atom": 5, "magnetic_order": "antiferromagnetic"}, "notes_on_the_results": {"notes": ["At Ru the calculation gives a contact hyperfine field of size 5.2 T.", "By Löwdin's projections, Ru's d orbitals hold 7.39 electrons, and dxy + dx²−y² − (dxz + dyz)/2 − dz² is −0.02, with z along the axis of Vzz. These counts move charge from anions to cations, so they compare only between sites with like neighbours, and to about 0.03 electron. A positive imbalance makes Vzz more positive, but uneven p orbitals, which aren't counted, often outweigh it."]}, "run_times": {"this_property": ["r²SCAN single point with electric field gradients, 2 runs (16 atoms, spin-polarised): 71 s (420 k-points) and 2.6 min (864 k-points) on 16 vCPUs (AMD EPYC).", "r²SCAN single point (16 atoms, 500 k-points, spin-polarised): 1.8 min on 16 vCPUs (AMD EPYC).", "Together these used 91 vCPU-minutes."]}}